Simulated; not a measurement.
{"material": "amorphous SiO₂/largely crystalline HfO₂ with an oxide layer of 50% Ce and 50% Dy", "family": "dipole layers between amorphous silica and largely crystalline hafnia", "design": {"dopant": "Ce", "codopant": "Dy", "share": 50}, "added_cations_1e14_per_cm2": {"Ce": 3.63, "Dy": 3.63}, "method": "Learned potentials made this structure. NEP89 quenched the two films, and PET-MAD relaxed them, and then, with every mass set to 25 u, melted the middle of the stack at 5000 K, held it at 3200 K for 4.5 ps, cooled it to 1400 K in 9 ps and then to 100 K, and relaxed it. r²SCAN in our DFT code at 500 eV (PAW, Γ point, dipole correction) then relaxed it for up to 12 steps, towards 0.12 eV/Å. Atoms tagged 0 stayed where the potentials put them, and those tagged 2 moved as one body. The undoped stacks' and crystalline oxides' values were calculated beforehand in our DFT code, with the same PAW files. A threshold shift is the vacuum step of a blank, which is the same stack with a layer of HfO₂, less this stack's. The learned potential is poor for open 4f shells, so it melted Y in place of Dy, and only the DFT relaxation tells the two apart. There Dy is trivalent, with its 4f electrons held in the core, so their levels are left out of the gap.", "check_against_measurements": "This method missed its check: for six elements, differences between mean shifts were 0.32 V off, where 0.25 was allowed and predicting no change gives 0.44. That supports a large change's direction, and not its size. The other quantities are unchecked. No measured shift was compared for Ce. Measured with Dy alone, in other stacks: about −0.25 V from a 1 nm cap, of which an unknown share reached the interface (Van Elshocht et al., Journal of Vacuum Science and Technology B 27, 209, 2009).", "limits": "There is no silicon channel, gate metal or fixed charge, and the layer was put at the interface by hand. The potentials have no explicit long-range electrostatics. PET-MAD's energies favour large dipoles more than r²SCAN's do, so it probably exaggerates differences between layers. The slab's free faces can set its gap. The melt's height is fixed by an assumed volume for each oxide, which the added thickness mostly repeats.", "note": "This is one small glass. Its step scatters from glass to glass by 0.6 to 1.2 V, depending on the layer, so only the mean of many is a prediction. A state's shares are as our DFT code divides it among the atoms, and another division would give other shares.", "caution": "Some of these results are doubtful; see the notes after them.", "zero_of_the_shifts": "The blank only adds HfO₂ to HfO₂, which should shift nothing, yet its vacuum step lies 0.26 ± 0.05 V from that of the stack with no layer, for an unknown cause. So the zero of these shifts is unsure by about that much, and those from the blank were mostly more negative than the measured ones.", "threshold_shift_of_all_cells_V": {"mean": -0.493, "standard_error": 0.064, "cells": 121, "mean_from_the_stack_with_no_layer": -0.224}, "r2SCAN": {"vacuum_step_hafnia_less_silica_eV": -0.276, "slab_gap_eV": 1.115, "highest_filled_state_shares": {"O": 0.95, "Si": 0.0, "Hf": 0.04, "Dy": 0.0, "Ce": 0.01}, "lowest_empty_state_shares": {"O": 0.04, "Si": 0.0, "Hf": 0.0, "Dy": 0.0, "Ce": 0.96}, "threshold_shift_V": -0.69, "largest_force_left_eV_per_angstrom": 0.092, "dopants": {"Ce": {"effective_coordination_number": 4.99, "oxygen_bond_angstrom": 2.228, "share_of_its_oxygens_on_Si": 0.48, "share_of_its_oxygens_on_Hf": 0.52}, "Dy": {"effective_coordination_number": 5.77, "oxygen_bond_angstrom": 2.292, "share_of_its_oxygens_on_Si": 0.48, "share_of_its_oxygens_on_Hf": 0.48}}, "Si_O_Si_bridges": 39, "oxygens_on_one_Si": 18, "O_O_bonds": 0}, "HSE06_on_that_structure": {"vacuum_step_hafnia_less_silica_eV": -0.282, "slab_gap_eV": 2.59}, "structure_from_the_learned_potentials": {"cell_angstrom": [10.5, 10.5, 29.0], "elements": "O Si Si Si O O O Si O O O O O O O Si O O Si Si O O Si O O Si O O Si O Si O Si O Si O O O Si O O O O O Si Si O O O Si O O O O Si O O Si O O O O O Si O Si O Si Si Si O O O O Hf O O O Hf Hf O Hf O Hf Hf O O Hf O O O O Hf O O O O Hf Hf O O O Hf O O Hf O O O O Hf O Hf Hf O O Hf Hf Hf O O O O O O O O O Hf O O Hf Hf Hf Hf O O O O Hf O O O O Dy Ce O O O Dy O O Ce Dy O Ce Ce O O O O O O O Dy O", "tags": "0001010110010101001110110111000101111000000100001001010101111010110001011212121111122222121211121222222211212221121212112122121111212212112221111111111111111111111111", "positions_angstrom": [[7.743, 0.365, 5.489], [9.655, 6.299, 8.108], [7.18, 1.645, 6.364], [8.462, 7.043, 10.842], [1.966, 5.513, 5.691], [2.594, 4.003, 9.542], [10.245, 7.582, 7.323], [1.843, 9.54, 10.251], [2.623, 0.211, 11.034], [6.762, 8.245, 5.295], [7.498, 1.3, 7.942], [0.078, 4.528, 10.882], [8.402, 5.485, 7.457], [6.423, 9.551, 12.394], [0.429, 5.288, 8.029], [4.391, 2.007, 16.161], [3.124, 0.401, 6.716], [3.268, 7.054, 7.453], [9.92, 0.162, 13.544], [2.484, 5.112, 13.414], [6.985, 6.972, 10.177], [9.973, 4.476, 5.738], [5.69, 6.287, 10.891], [5.108, 7.266, 12.018], [5.882, 6.712, 7.282], [7.64, 4.738, 12.498], [8.705, 8.492, 11.458], [7.341, 10.234, 10.053], [1.796, 0.036, 7.585], [5.55, 1.588, 6.165], [4.544, 6.226, 8.04], [0.241, 10.095, 10.217], [3.195, 3.532, 8.132], [9.51, 6.739, 9.644], [9.822, 3.136, 11.083], [8.512, 3.412, 12.026], [7.312, 4.905, 14.062], [1.057, 1.199, 8.48], [6.973, 10.341, 8.491], [4.412, 6.795, 5.155], [4.245, 4.676, 7.658], [9.366, 8.758, 5.303], [4.045, 2.17, 8.241], [2.151, 4.36, 16.62], [7.913, 9.271, 5.884], [8.308, 4.665, 6.06], [7.144, 5.593, 5.256], [2.264, 9.379, 8.631], [3.2, 5.003, 11.942], [2.872, 6.86, 5.876], [5.365, 10.351, 8.133], [4.581, 6.269, 9.674], [7.734, 9.245, 7.532], [1.94, 8.104, 11.028], [6.051, 6.814, 5.67], [9.415, 2.192, 9.768], [7.751, 3.126, 6.034], [7.793, 9.822, 11.569], [5.438, 0.726, 16.228], [3.458, 1.888, 17.61], [1.929, 3.628, 13.726], [1.903, 3.441, 7.12], [8.578, 6.017, 12.072], [0.908, 4.65, 6.597], [3.392, 5.862, 14.511], [5.302, 8.541, 13.019], [0.64, 10.018, 6.614], [0.274, 8.526, 6.123], [4.538, 0.976, 7.283], [0.224, 1.184, 9.872], [1.712, 7.989, 5.485], [0.63, 2.038, 11.295], [0.525, 5.68, 18.123], [1.986, 5.7, 22.024], [9.795, 2.167, 19.651], [9.959, 2.204, 21.817], [7.286, 6.849, 16.21], [1.987, 9.2, 22.026], [4.583, 2.13, 19.662], [4.632, 5.575, 19.748], [8.563, 2.392, 18.004], [9.789, 5.794, 19.696], [4.995, 3.482, 15.887], [3.452, 9.199, 23.424], [6.117, 0.456, 22.322], [7.232, 2.207, 22.024], [4.704, 5.705, 21.84], [6.117, 7.454, 22.322], [3.361, 9.367, 18.01], [4.747, 0.453, 23.796], [9.226, 10.029, 14.838], [7.563, 3.956, 23.841], [9.805, 9.139, 19.66], [5.924, 3.945, 20.245], [0.616, 4.059, 20.216], [7.229, 9.205, 22.027], [0.746, 9.115, 18.218], [3.452, 2.198, 23.424], [8.709, 2.204, 23.405], [10.001, 7.454, 23.771], [7.561, 0.457, 23.84], [9.958, 5.703, 21.817], [3.451, 5.699, 23.422], [4.704, 9.204, 21.841], [0.452, 7.441, 20.268], [1.93, 0.359, 18.396], [2.304, 7.448, 23.84], [8.704, 0.41, 19.701], [2.304, 3.949, 23.84], [4.748, 7.45, 23.797], [0.872, 0.449, 22.305], [5.943, 5.541, 18.203], [2.043, 8.254, 13.296], [0.872, 3.949, 22.302], [8.46, 5.498, 18.007], [2.304, 0.448, 23.845], [7.295, 3.885, 18.644], [8.709, 5.703, 23.404], [1.873, 4.192, 18.623], [3.375, 0.515, 19.906], [10.003, 3.951, 23.773], [8.458, 7.492, 19.649], [10.0, 0.454, 23.772], [4.748, 3.952, 23.798], [5.545, 7.456, 20.051], [4.705, 2.206, 21.841], [5.91, 0.387, 20.062], [1.371, 6.325, 13.047], [4.664, 9.354, 19.6], [2.976, 6.062, 18.819], [1.987, 2.198, 22.026], [7.081, 7.32, 18.155], [0.872, 7.45, 22.302], [8.708, 9.203, 23.404], [10.264, 9.272, 16.379], [7.231, 5.704, 22.025], [9.909, 3.893, 15.618], [8.647, 3.931, 20.08], [7.562, 7.454, 23.839], [6.117, 3.955, 22.323], [9.957, 9.204, 21.817], [0.956, 0.462, 16.501], [0.683, 0.424, 20.101], [0.91, 2.35, 18.312], [5.412, 5.613, 15.386], [9.063, 5.701, 15.737], [5.996, 9.066, 18.009], [3.82, 9.238, 13.156], [8.704, 9.176, 17.636], [7.226, 0.532, 17.998], [0.236, 1.528, 13.876], [3.454, 3.789, 19.806], [1.808, 5.691, 10.53], [4.445, 9.234, 15.973], [0.735, 9.722, 13.114], [2.254, 6.788, 16.778], [1.138, 2.615, 15.754], [5.64, 8.028, 14.491], [8.79, 0.35, 12.35], [10.487, 7.343, 15.848], [2.283, 8.535, 15.286], [5.996, 2.351, 18.294], [6.262, 4.906, 11.566], [3.246, 1.561, 14.99], [2.23, 1.413, 12.826], [4.275, 7.084, 16.671]]}, "structure_after_r2SCAN": {"cell_angstrom": [10.5, 10.5, 29.0], "elements": "O Si Si Si O O O Si O O O O O O O Si O O Si Si O O Si O O Si O O Si O Si O Si O Si O O O Si O O O O O Si Si O O O Si O O O O Si O O Si O O O O O Si O Si O Si Si Si O O O O Hf O O O Hf Hf O Hf O Hf Hf O O Hf O O O O Hf O O O O Hf Hf O O O Hf O O Hf O O O O Hf O Hf Hf O O Hf Hf Hf O O O O O O O O O Hf O O Hf Hf Hf Hf O O O O Hf O O O O Dy Ce O O O Dy O O Ce Dy O Ce Ce O O O O O O O Dy O", "tags": "0001010110010101001110110111000101111000000100001001010101111010110001011212121111122222121211121222222211212221121212112122121111212212112221111111111111111111111111", "positions_angstrom": [[7.743, 0.365, 5.489], [9.655, 6.299, 8.108], [7.18, 1.645, 6.364], [8.392, 6.937, 10.835], [1.966, 5.513, 5.691], [2.577, 3.973, 9.532], [10.245, 7.582, 7.323], [1.786, 9.464, 10.223], [2.562, 0.101, 11.031], [6.762, 8.245, 5.295], [7.498, 1.3, 7.942], [-0.049, 4.432, 10.745], [8.402, 5.485, 7.457], [6.289, 9.465, 12.352], [0.429, 5.288, 8.029], [4.176, 1.692, 16.072], [3.124, 0.401, 6.716], [3.268, 7.054, 7.453], [9.793, -0.03, 13.464], [2.371, 4.919, 13.333], [6.94, 6.849, 10.13], [9.973, 4.476, 5.738], [5.644, 6.178, 10.86], [5.083, 7.13, 12.01], [5.882, 6.712, 7.282], [7.534, 4.584, 12.436], [8.582, 8.378, 11.485], [7.291, 10.165, 10.042], [1.796, 0.036, 7.585], [5.55, 1.588, 6.165], [4.544, 6.226, 8.04], [0.186, 10.014, 10.136], [3.195, 3.532, 8.132], [9.487, 6.718, 9.648], [9.728, 3.035, 11.005], [8.432, 3.28, 11.963], [7.164, 4.674, 13.993], [1.057, 1.199, 8.48], [6.973, 10.341, 8.491], [4.412, 6.795, 5.155], [4.245, 4.676, 7.658], [9.366, 8.758, 5.303], [4.045, 2.17, 8.241], [1.913, 4.084, 16.526], [7.913, 9.271, 5.884], [8.308, 4.665, 6.06], [7.144, 5.593, 5.256], [2.264, 9.379, 8.631], [3.156, 4.908, 11.895], [2.872, 6.86, 5.876], [5.365, 10.351, 8.133], [4.53, 6.242, 9.661], [7.734, 9.245, 7.532], [1.863, 7.997, 10.946], [6.051, 6.814, 5.67], [9.338, 2.077, 9.702], [7.751, 3.126, 6.034], [7.675, 9.718, 11.558], [5.206, 0.412, 16.106], [3.187, 1.538, 17.466], [1.774, 3.447, 13.568], [1.903, 3.441, 7.12], [8.476, 5.877, 12.04], [0.908, 4.65, 6.597], [3.241, 5.575, 14.503], [5.222, 8.411, 13.006], [0.64, 10.018, 6.614], [0.274, 8.526, 6.123], [4.538, 0.976, 7.283], [0.165, 1.107, 9.828], [1.712, 7.989, 5.485], [0.546, 1.964, 11.242], [0.149, 5.332, 17.946], [1.62, 5.326, 21.873], [9.473, 1.808, 19.497], [9.594, 1.831, 21.666], [7.057, 6.498, 16.124], [1.621, 8.827, 21.876], [4.25, 1.765, 19.525], [4.303, 5.2, 19.599], [8.265, 2.042, 17.85], [9.436, 5.44, 19.563], [4.828, 3.152, 15.819], [3.087, 8.825, 23.273], [5.751, 0.082, 22.171], [6.866, 1.834, 21.874], [4.339, 5.332, 21.689], [5.751, 7.08, 22.171], [3.054, 9.0, 17.882], [4.382, 0.079, 23.646], [9.045, 9.8, 14.706], [7.197, 3.582, 23.69], [9.478, 8.782, 19.504], [5.577, 3.586, 20.094], [0.253, 3.71, 20.062], [6.864, 8.832, 21.876], [0.457, 8.762, 18.081], [3.087, 1.825, 23.273], [8.344, 1.831, 23.254], [9.636, 7.081, 23.62], [7.196, 0.084, 23.689], [9.592, 5.33, 21.666], [3.086, 5.326, 23.271], [4.338, 8.831, 21.69], [0.106, 7.07, 20.103], [1.624, -0.007, 18.27], [1.939, 7.075, 23.689], [8.379, 0.058, 19.559], [1.939, 3.576, 23.689], [4.382, 7.077, 23.646], [0.507, 0.076, 22.154], [5.598, 5.145, 18.026], [1.916, 8.108, 13.206], [0.507, 3.576, 22.151], [8.107, 5.131, 17.925], [1.938, 0.075, 23.694], [6.962, 3.498, 18.517], [8.344, 5.33, 23.253], [1.529, 3.892, 18.516], [3.045, 0.154, 19.776], [9.637, 3.577, 23.622], [8.112, 7.153, 19.498], [9.634, 0.08, 23.622], [4.382, 3.579, 23.647], [5.219, 7.076, 19.885], [4.34, 1.832, 21.69], [5.573, 0.023, 19.921], [1.287, 6.158, 12.945], [4.343, 8.994, 19.467], [2.635, 5.736, 18.707], [1.622, 1.824, 21.875], [6.715, 6.962, 18.045], [0.506, 7.077, 22.151], [8.343, 8.83, 23.254], [9.992, 8.944, 16.252], [6.866, 5.331, 21.874], [9.724, 3.56, 15.493], [8.29, 3.538, 19.958], [7.197, 7.08, 23.688], [5.751, 3.581, 22.172], [9.592, 8.83, 21.666], [0.717, 0.114, 16.363], [0.349, 0.071, 19.943], [0.633, 2.02, 18.162], [5.244, 5.261, 15.371], [8.875, 5.358, 15.766], [5.689, 8.731, 17.883], [3.708, 9.048, 13.144], [8.427, 8.844, 17.485], [6.924, 0.168, 17.86], [0.124, 1.318, 13.8], [3.118, 3.435, 19.647], [1.716, 5.603, 10.514], [4.221, 8.935, 15.878], [0.578, 9.523, 13.005], [2.043, 6.475, 16.658], [0.943, 2.294, 15.697], [5.566, 7.9, 14.468], [8.679, 0.261, 12.287], [10.281, 7.037, 15.711], [2.093, 8.245, 15.186], [5.684, 1.964, 18.18], [6.182, 4.763, 11.476], [3.041, 1.333, 14.874], [2.135, 1.316, 12.782], [4.09, 6.782, 16.602]]}, "notes_on_the_results": {"known_limit": "Where our DFT code holds a lanthanide's 4f shell in the core, it uses pslibrary's PAW files with an added f projector. That projector was set by agreement with VASP, so a repeat in VASP isn't wholly independent. "}, "run_times": ["melt and quench of 2 cells with the learned potential PET-MAD, 64 runs (166 atoms): 2,069 to 6,482 s each on 4 vCPUs (AMD EPYC, Intel Xeon).", "r²SCAN relaxation in our DFT code, 128 runs (166 atoms): 449 to 12,205 s each on 16 vCPUs (AMD EPYC, Intel Xeon).", "HSE06 single point in our DFT code, 3 runs (166 atoms): 586 to 864 s each on 16 vCPUs (AMD EPYC, Intel Xeon)."]}